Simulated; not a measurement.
{"formula": "Ti2MnNiPt2Ga2", "space_group": "P-4m2", "property": "magnetic moments under pressure", "method": {"name": "r²SCAN, from cells of slightly less and more volume with the shape and atoms relaxed, at 0 K", "program": "dft", "known_error": "In our tests of r²SCAN on three strongly magnetic metals, the net moment's fall with pressure was within 12% of the measured one in two of them, but three times too small in YFe₂, and in 29 crystals whose d ln m/d ln V was 1 or more, another meta-GGA found no magnetic order in half, and typically differed by a factor of two in the rest."}, "notes": ["The values leave out spin–orbit coupling.", "The remaining notes are on the crystal's structure and ground state.", "r²SCAN can give a metal moments that are too large, or that the real one lacks, and can choose the wrong order."], "caution": "The crystal's structure or ground state is in some doubt; see the notes after the results.", "structure": {"cell": {"a": 3.944, "c": 7.335}, "sites": [["Ti", "2g", 0, 0.5, 0.2593], ["Mn", "1a", 0, 0, 0], ["Ni", "1c", 0.5, 0.5, 0.5], ["Pt", "1b", 0.5, 0.5, 0], ["Pt", "1d", 0, 0, 0.5], ["Ga", "2g", 0, 0.5, 0.7453]], "relaxed_in": "r²SCAN", "starting_structure": "a calculated one from the Open Quantum Materials Database"}, "values": {"log_moment_slope_with_log_volume": 2.25, "hydrostatic_bulk_modulus_GPa": 155}, "ground_state": {"method": "r²SCAN", "program": "dft", "energy_above_hull_meV_per_atom": 84, "magnetic_order": "ferrimagnetic"}, "notes_on_the_results": {"notes": ["With 2% less and more volume (steps of 0.02 in ln V), and the shape and atoms relaxed, in the same magnetic order, the pressure changes by +3.18 and −3.01 GPa, which is a bulk modulus of 155 GPa. Each 1% of volume changes a by 0.33% and c by 0.35%.", "The integral of the spin density's size, which is 0.65 μB per atom, changes by −5.07% when squeezed and by +3.92% when stretched, so d ln m/d ln V is 2.25. The net moment changes by −0.108 and +0.057 μB per formula unit.", "The remaining notes are on the crystal's structure and ground state.", "The crystal's relaxation moved far from the starting structure.", "In its magnetic order, a distortion strains the crystal by up to 1.0% and shifts atoms by up to 0.05 Å, which is averaged out in the structure that is given."]}, "run_times": {"this_property": ["r²SCAN relaxation in a fixed cell, 8 runs (16 atoms, 400 k-points, spin-polarised): from 97 s (4 steps) to 5.3 min (5 steps) on 16 vCPUs, summing to 23 min."]}}